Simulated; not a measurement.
{"formula": "AgMgCr4Se8", "space_group": "F-43m", "property": "relaxed structure and formation energy", "method": {"name": "r²SCAN", "program": "dft", "known_error": "On magnetic metals in our tests, it missed measured formation enthalpies by 0.08 eV per atom and volumes by 2% on average. Its competing phases and elements may have used any of our builds. Put on one zero, their energies agreed within 0.13 meV per atom in nine of ten, but about one magnetic run in fifty ended in another state."}, "notes": ["A learned potential took the relaxation's first steps, and DFT finished it. No distortion of lower symmetry was looked for, except any that an order of spins or orbitals brings, so the crystal may be unstable against one.", "The hull is built from a list of measured and predicted phases of these elements, in the same method. Most of those were relaxed by a learned potential and then loosely by DFT, which in a few left the potential's cell as it was.", "In our tests the cohesive energies of 22 transition metals missed by 0.4 eV per atom on average, and a compound carries its elements' errors in proportion.", "The states at the Fermi level are averaged over about 0.1 eV.", "A label such as Se1 counts that element's sites, in the structure's order.", "Our list of phases has no other structure of this formula, so none was compared.", "Without a U, r²SCAN can turn an insulating sulfide or selenide with moments into a metal, as r²SCAN did GaV₄S₈ in our tests, though most such metals had no gap in HSE06 either.", "r²SCAN can give a metal moments that are too large, or that the real one lacks, and can choose the wrong order."], "structure": {"cell": {"a": 10.701}, "sites": [["Ag", "4a", 0, 0, 0], ["Mg", "4c", 0.25, 0.25, 0.25], ["Cr", "16e", 0.6256, 0.6256, 0.6256], ["Se", "16e", 0.3874, 0.3874, 0.3874], ["Se", "16e", 0.8615, 0.8615, 0.8615]], "relaxed_in": "r²SCAN", "before_relaxation": {"source": "a guess, made by putting other elements into another crystal's structure, and relaxing or resizing it with learned potentials", "space_group": "F-43m", "cell": {"a": 10.724}, "sites": [["Ag", "4a", 0, 0, 0], ["Mg", "4c", 0.25, 0.25, 0.25], ["Cr", "16e", 0.6255, 0.6255, 0.6255], ["Se", "16e", 0.3868, 0.3868, 0.3868], ["Se", "16e", 0.8611, 0.8611, 0.8611]]}}, "values": {"formation_energy_eV_per_atom": -0.836, "energy_above_hull_meV_per_atom": 7, "cohesive_energy_eV_per_atom": 3.6, "band_gap_eV": 0.0, "states_at_fermi_level_per_eV_per_atom": 0.4, "unenhanced_sommerfeld_coefficient_mJ_per_K2_per_mol_of_atoms": 0.95, "density_g_per_cm3": 5.27, "volume_Å3_per_atom": 21.88, "magnetic_order": "ferromagnetic", "kind_of_order_is_decided_in_this_method": true, "net_moment_μB_per_formula_unit": 11.21, "dimensions_of_bonding": 3, "is_polar": false, "nearest_neighbours_Å": {"Cr–Se": 2.53, "Mg–Se": 2.55, "Ag–Se": 2.57}, "neighbours": {"Ag": "4 Se at 2.57 Å [AgSe₄ tetrahedron]", "Mg": "4 Se at 2.55 Å [MgSe₄ tetrahedron]", "Cr": "6 Se (3 at 2.53 and 3 at 2.56 Å) [CrSe₆ octahedron, angles 84 to 96°]", "Se1": "1 Mg at 2.55 Å and 3 Cr at 2.56 Å", "Se2": "3 Cr at 2.53 Å and 1 Ag at 2.57 Å"}, "shortest_distances_of_other_pairs_Å": {"Cr–Cr": 3.76}, "lowest_mixture_of_other_formulas": [{"formula": "AgCr2Se4", "space_group": "Fd-3m", "share_of_atoms": 0.5, "formation_energy_eV_per_atom": -0.652, "structure_is_by_analogy": true}, {"formula": "MgCr2Se4", "space_group": "Fd-3m", "share_of_atoms": 0.5, "formation_energy_eV_per_atom": -1.033, "structure_is_from": "the Materials Project"}], "energy_above_that_mixture_meV_per_atom": 7}, "notes_on_the_results": {"notes": ["Through its 4 Se, Ag shares corners with 12 Cr. Through its 4 Se, Mg shares corners with 12 Cr. Through its 6 Se, Cr shares edges with 6 Cr, and corners with 3 Ag and 3 Mg.", "The formation energy is relative to fcc Ag, hcp Mg, antiferromagnetic bcc Cr and trigonal Se.", "The relaxed crystal is itself among the listed phases, one built by analogy with a form of AgCdCr₄Se₈.", "Its Fermi level lies about 0.3 eV below a gap of about 0.9 eV, with 1 hole between them for every 14 atoms."]}, "run_times": {"relaxation_and_ground_state": ["The learned potential PET-OMat, first guess at the structure, which DFT may not use (14 atoms): 8 s on 4 vCPUs (Intel Xeon).", "r²SCAN single point, 3 runs (14 atoms): from 16 s (6×6×6 k-mesh, light settings) to 30 s (6×6×6 k-mesh, spin-polarised, light settings) on 4 vCPUs (AMD EPYC), summing to 63 s.", "r²SCAN single point, 8 runs (spin-polarised): from 17 s (14 atoms, 7×7×7 k-mesh) to 54 s (28 atoms, 256 k-points) on 16 vCPUs (AMD EPYC), summing to 5.0 min.", "r²SCAN relaxation, 2 runs (spin-polarised, 5 steps): 20 s (14 atoms, 5×5×5 k-mesh) and 46 s (28 atoms, 64 k-points) on 16 vCPUs (AMD EPYC).", "r²SCAN single point with band energies, 2 runs (14 atoms, 8×8×8 k-mesh, spin-polarised): 22 s (bands at 2 k-points) and 38 s (bands at 47 k-points) on 16 vCPUs (AMD EPYC).", "Together these used 2.0 vCPU-hours."]}}